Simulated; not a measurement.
{"material": "amorphous SiO₂/largely crystalline HfO₂ with an oxide layer of 50% Po and 50% Ta", "family": "dipole layers between amorphous silica and largely crystalline hafnia", "design": {"dopant": "Po", "codopant": "Ta", "share": 50}, "added_cations_1e14_per_cm2": {"Po": 3.63, "Ta": 3.63}, "method": "Learned potentials made this structure. NEP89 quenched the two films, and PET-MAD relaxed them, and then, with every mass set to 25 u, melted the middle of the stack at 5000 K, held it at 3200 K for 4.5 ps, cooled it to 1400 K in 9 ps and then to 100 K, and relaxed it. r²SCAN at 500 eV (PAW, Γ point, dipole correction) then relaxed it for up to 12 steps, towards 0.12 eV/Å. Atoms tagged 0 stayed where the potentials put them, and those tagged 2 moved as one body. The undoped stacks' and crystalline oxides' values were calculated beforehand in the DFT code, with the same PAW files. A threshold shift is the vacuum step of a blank, which is the same stack with a layer of HfO₂, less this stack's.", "check_against_measurements": "This method missed its check: for six elements, differences between mean shifts were 0.32 V off, where 0.25 was allowed and predicting no change gives 0.44. That supports a large change's direction, and not its size. The other quantities are unchecked. No measured shift was compared for Po.", "limits": "There is no silicon channel, gate metal or fixed charge, and the layer was put at the interface by hand. The potentials have no explicit long-range electrostatics. PET-MAD's energies favour large dipoles more than r²SCAN's do, so it probably exaggerates differences between layers. The slab's free faces can set its gap. The melt's height is fixed by an assumed volume for each oxide, which the added thickness mostly repeats.", "note": "This is one small glass. Its step scatters from glass to glass by 0.6 to 1.2 V, depending on the layer, so only the mean of many is a prediction. A state's shares are as the DFT code divides it among the atoms, and another division would give other shares.", "zero_of_the_shifts": "The blank only adds HfO₂ to HfO₂, which should shift nothing, yet its vacuum step lies 0.26 ± 0.05 V from that of the stack with no layer, for an unknown cause. So the zero of these shifts is unsure by about that much, and those from the blank were mostly more negative than the measured ones.", "threshold_shift_of_all_cells_V": {"mean": -0.796, "standard_error": 0.076, "cells": 125, "mean_from_the_stack_with_no_layer": -0.512}, "r2SCAN": {"vacuum_step_hafnia_less_silica_eV": -0.247, "slab_gap_eV": 2.425, "highest_filled_state_shares": {"O": 0.95, "Si": 0.0, "Hf": 0.05, "Ta": 0.0, "Po": 0.0}, "lowest_empty_state_shares": {"O": 0.46, "Si": 0.03, "Hf": 0.01, "Ta": 0.01, "Po": 0.5}, "threshold_shift_V": -1.105, "largest_force_left_eV_per_angstrom": 0.549, "dopants": {"Po": {"effective_coordination_number": 3.72, "oxygen_bond_angstrom": 2.075, "share_of_its_oxygens_on_Si": 0.47, "share_of_its_oxygens_on_Hf": 0.13}, "Ta": {"effective_coordination_number": 4.8, "oxygen_bond_angstrom": 1.936, "share_of_its_oxygens_on_Si": 0.16, "share_of_its_oxygens_on_Hf": 0.58}}, "Si_O_Si_bridges": 42, "oxygens_on_one_Si": 12, "O_O_bonds": 0}, "structure_from_the_learned_potentials": {"cell_angstrom": [10.5, 10.5, 30.0], "elements": "O O O O Si O O Si O Si O Si O O O O O Si Si O O Si Si Si O Si O O O Si O O O Si Si O O O Si O Si O O Si O Si O O Si O O O O O Si O O O O O O Si O Si Si O O O Si O O Si O O Hf O O O O O Hf O Hf Hf O O O Hf Hf O Hf Hf O O Hf Hf O O O O O O O O O Hf O O Hf Hf O O O O O O O Hf O O O Hf Hf Hf O Hf Hf O O O Hf O O O Hf O O O Hf O Hf O Hf O O O O Ta O O O O O Po Po O Po Po O O O O Ta O O Ta O Ta O O", "tags": "11101010110011101010101001111111010100000111000000000001100111001111000111221212221211212222211111112212122121221211212111211122221221122111212211111111111111111111111111", "positions_angstrom": [[4.425, 4.897, 12.002], [7.647, 7.661, 10.237], [9.729, 0.069, 12.786], [5.884, 2.443, 5.757], [8.78, 1.412, 12.934], [0.564, 1.267, 5.672], [7.347, 1.191, 12.227], [8.22, 1.629, 8.557], [0.086, 4.146, 10.317], [4.773, 5.354, 10.494], [4.979, 0.571, 7.523], [3.121, 4.092, 7.94], [5.726, 9.717, 12.508], [0.849, 6.662, 9.891], [9.098, 5.947, 11.459], [8.508, 2.124, 5.518], [7.363, 9.065, 14.54], [9.2, 8.319, 6.134], [1.291, 8.152, 9.282], [8.0, 7.351, 5.528], [5.714, 0.724, 10.222], [5.835, 0.018, 8.776], [5.831, 9.089, 14.025], [1.862, 1.843, 9.034], [3.276, 1.653, 5.888], [4.232, 7.947, 9.26], [8.553, 2.239, 9.997], [3.675, 4.811, 9.372], [9.032, 5.851, 8.979], [10.092, 5.655, 10.15], [9.715, 2.554, 12.202], [2.797, 8.544, 9.75], [7.012, 6.582, 7.806], [7.463, 6.242, 11.18], [3.934, 6.487, 6.427], [0.201, 9.153, 10.031], [9.583, 1.3, 7.754], [5.411, 6.386, 5.733], [4.66, 1.943, 6.707], [0.157, 7.94, 5.485], [6.974, 6.236, 6.204], [7.226, 7.895, 16.894], [2.379, 0.147, 12.319], [9.985, 2.671, 10.618], [1.915, 0.639, 7.943], [9.534, 1.0, 6.151], [1.792, 3.168, 8.072], [2.84, 7.321, 5.568], [8.152, 7.243, 8.766], [7.395, 0.229, 8.369], [2.162, 9.77, 5.682], [4.149, 7.168, 7.869], [7.429, 4.682, 5.886], [3.195, 5.057, 6.652], [1.643, 8.293, 6.065], [4.616, 1.605, 12.332], [4.665, 6.974, 10.449], [9.048, 9.944, 5.883], [7.467, 2.858, 7.799], [4.993, 7.714, 14.08], [3.001, 1.777, 10.219], [5.862, 0.702, 11.835], [4.41, 3.12, 7.796], [1.981, 0.748, 6.297], [3.046, 1.592, 11.877], [0.547, 1.677, 9.964], [5.411, 9.005, 9.012], [1.85, 3.338, 15.747], [7.337, 3.072, 6.191], [9.196, 7.953, 7.737], [1.437, 8.235, 7.662], [8.022, 9.097, 16.067], [7.401, 0.563, 19.788], [8.933, 2.564, 18.864], [2.162, 0.567, 24.087], [0.409, 6.966, 24.511], [0.156, 3.319, 20.9], [2.165, 9.814, 22.503], [9.89, 4.371, 14.902], [5.662, 9.821, 22.499], [9.161, 0.568, 24.085], [5.662, 7.294, 22.7], [9.117, 1.463, 20.554], [5.662, 0.571, 24.083], [7.731, 3.009, 21.0], [5.045, 5.25, 16.438], [5.662, 2.044, 22.693], [1.58, 2.167, 17.576], [7.413, 8.408, 22.983], [7.412, 4.525, 24.456], [5.661, 5.82, 24.088], [0.413, 3.153, 22.985], [3.913, 4.525, 24.46], [0.509, 8.482, 20.947], [9.39, 7.761, 20.173], [4.299, 2.242, 19.318], [2.888, 0.555, 16.862], [0.982, 8.066, 12.68], [7.334, 5.669, 20.626], [7.382, 3.072, 16.526], [0.412, 4.523, 24.456], [9.162, 7.289, 22.69], [7.488, 8.509, 20.825], [7.415, 6.968, 24.51], [0.3, 0.509, 20.484], [7.413, 3.158, 22.982], [2.162, 7.286, 22.697], [8.158, 5.389, 18.17], [3.911, 8.406, 22.987], [1.596, 4.763, 20.253], [7.412, 9.776, 24.458], [0.41, 9.773, 24.454], [2.348, 1.479, 19.281], [2.162, 2.036, 22.695], [1.218, 3.9, 18.552], [3.978, 8.536, 20.77], [3.91, 6.966, 24.515], [5.385, 5.072, 20.359], [9.163, 2.039, 22.695], [3.365, 5.912, 20.096], [3.848, 3.503, 20.846], [7.354, 1.602, 17.883], [3.911, 3.157, 22.985], [0.58, 9.396, 17.14], [3.516, 3.227, 17.633], [2.11, 10.219, 20.396], [2.161, 5.817, 24.088], [5.661, 4.572, 22.501], [3.911, 1.716, 24.511], [3.913, 9.775, 24.46], [8.768, 4.466, 20.038], [7.411, 1.718, 24.508], [9.159, 9.817, 22.5], [0.192, 0.766, 17.335], [5.841, 9.752, 20.362], [9.163, 4.566, 22.499], [0.412, 1.715, 24.514], [6.953, 3.934, 13.474], [3.682, 7.619, 18.841], [8.605, 1.915, 14.422], [9.162, 5.819, 24.082], [2.607, 6.172, 17.628], [0.413, 8.403, 22.982], [2.164, 4.565, 22.504], [4.315, 0.61, 20.508], [9.816, 8.538, 18.484], [6.882, 6.656, 12.605], [4.427, 10.075, 16.878], [9.579, 8.869, 15.888], [3.765, 8.354, 16.817], [5.159, 9.195, 18.572], [2.248, 2.755, 12.648], [2.876, 5.379, 14.717], [9.796, 8.772, 11.876], [5.537, 5.543, 13.748], [5.378, 1.148, 17.857], [2.598, 9.036, 13.632], [1.329, 4.169, 13.954], [5.503, 6.458, 18.703], [5.859, 3.588, 19.155], [1.54, 9.387, 15.212], [7.331, 5.577, 15.414], [8.116, 3.756, 14.967], [7.65, 10.493, 16.801], [5.009, 10.126, 15.023], [3.249, 4.822, 16.608], [2.071, 9.031, 18.758], [6.776, 6.109, 17.228], [10.352, 5.893, 20.147], [6.467, 5.204, 10.396]]}, "structure_after_r2SCAN": {"cell_angstrom": [10.5, 10.5, 30.0], "elements": "O O O O Si O O Si O Si O Si O O O O O Si Si O O Si Si Si O Si O O O Si O O O Si Si O O O Si O Si O O Si O Si O O Si O O O O O Si O O O O O O Si O Si Si O O O Si O O Si O O Hf O O O O O Hf O Hf Hf O O O Hf Hf O Hf Hf O O Hf Hf O O O O O O O O O Hf O O Hf Hf O O O O O O O Hf O O O Hf Hf Hf O Hf Hf O O O Hf O O O Hf O O O Hf O Hf O Hf O O O O Ta O O O O O Po Po O Po Po O O O O Ta O O Ta O Ta O O", "tags": "11101010110011101010101001111111010100000111000000000001100111001111000111221212221211212222211111112212122121221211212111211122221221122111212211111111111111111111111111", "positions_angstrom": [[4.322, 4.93, 11.955], [7.641, 7.648, 10.227], [9.722, 0.14, 12.697], [5.884, 2.443, 5.757], [8.769, 1.464, 12.902], [0.564, 1.267, 5.672], [7.334, 1.252, 12.2], [8.22, 1.629, 8.557], [0.092, 4.148, 10.27], [4.738, 5.357, 10.472], [4.979, 0.571, 7.523], [3.121, 4.092, 7.94], [5.725, 9.738, 12.151], [0.849, 6.65, 9.866], [9.081, 5.935, 11.423], [8.508, 2.124, 5.518], [7.329, 8.992, 14.151], [9.2, 8.319, 6.134], [1.265, 8.163, 9.295], [8.0, 7.351, 5.528], [5.723, 0.904, 10.113], [5.835, 0.018, 8.776], [5.794, 9.132, 13.664], [1.862, 1.843, 9.034], [3.276, 1.653, 5.888], [4.207, 7.959, 9.262], [8.554, 2.245, 9.987], [3.646, 4.825, 9.345], [9.03, 5.847, 8.948], [10.085, 5.653, 10.122], [9.708, 2.611, 12.171], [2.776, 8.557, 9.742], [7.012, 6.582, 7.806], [7.434, 6.22, 11.151], [3.934, 6.487, 6.427], [0.167, 9.108, 10.094], [9.583, 1.3, 7.754], [5.411, 6.386, 5.733], [4.66, 1.943, 6.707], [0.157, 7.94, 5.485], [6.974, 6.236, 6.204], [6.974, 7.887, 16.518], [2.499, 0.172, 12.423], [9.991, 2.676, 10.592], [1.915, 0.639, 7.943], [9.534, 1.0, 6.151], [1.792, 3.168, 8.072], [2.84, 7.321, 5.568], [8.152, 7.243, 8.766], [7.395, 0.229, 8.369], [2.162, 9.77, 5.682], [4.149, 7.168, 7.869], [7.429, 4.682, 5.886], [3.195, 5.057, 6.652], [1.643, 8.293, 6.065], [4.637, 1.71, 12.276], [4.656, 6.978, 10.43], [9.048, 9.944, 5.883], [7.467, 2.858, 7.799], [4.874, 7.808, 13.789], [2.98, 1.772, 10.224], [5.858, 0.813, 11.723], [4.41, 3.12, 7.796], [1.981, 0.748, 6.297], [3.04, 1.632, 11.903], [0.533, 1.668, 9.941], [5.388, 9.028, 9.058], [1.571, 3.608, 15.408], [7.337, 3.072, 6.191], [9.196, 7.953, 7.737], [1.437, 8.235, 7.662], [7.86, 9.01, 15.732], [7.399, 0.876, 19.375], [8.928, 2.823, 18.513], [2.012, 1.082, 23.672], [0.259, 7.481, 24.097], [0.079, 3.801, 20.457], [2.015, 10.329, 22.088], [9.724, 4.671, 14.419], [5.512, 10.336, 22.085], [9.011, 1.084, 23.67], [5.512, 7.809, 22.286], [9.019, 1.818, 20.247], [5.512, 1.086, 23.669], [7.547, 3.437, 20.55], [4.632, 5.71, 16.174], [5.512, 2.559, 22.279], [1.601, 2.396, 17.131], [7.263, 8.923, 22.568], [7.262, 5.041, 24.042], [5.512, 6.336, 23.674], [0.263, 3.669, 22.57], [3.763, 5.04, 24.045], [0.271, 8.874, 20.549], [9.124, 8.068, 19.906], [4.349, 2.831, 18.82], [3.046, 1.078, 16.337], [1.007, 8.164, 12.772], [7.325, 6.198, 20.182], [7.351, 3.277, 16.317], [0.262, 5.039, 24.042], [9.012, 7.804, 22.276], [7.28, 8.958, 20.472], [7.265, 7.483, 24.096], [0.256, 0.977, 20.11], [7.263, 3.673, 22.568], [2.012, 7.802, 22.282], [8.074, 5.558, 17.758], [3.761, 8.921, 22.572], [1.506, 5.239, 19.846], [7.262, 10.291, 24.044], [0.26, 10.288, 24.039], [2.394, 1.914, 18.868], [2.012, 2.552, 22.281], [1.434, 4.407, 17.997], [3.762, 9.138, 20.33], [3.76, 7.482, 24.1], [5.243, 5.71, 20.043], [9.013, 2.555, 22.281], [3.205, 6.48, 19.728], [3.795, 4.046, 20.371], [7.575, 1.648, 17.433], [3.761, 3.672, 22.57], [0.262, 9.665, 16.961], [3.509, 3.548, 17.094], [2.043, 10.705, 20.0], [2.011, 6.332, 23.674], [5.511, 5.087, 22.087], [3.761, 2.232, 24.096], [3.763, 10.29, 24.046], [8.677, 4.834, 19.619], [7.261, 2.233, 24.094], [9.01, 10.332, 22.086], [0.06, 1.098, 17.016], [5.706, 10.238, 19.963], [9.013, 5.081, 22.084], [0.262, 2.23, 24.1], [6.786, 3.984, 13.302], [3.502, 8.133, 18.395], [8.58, 2.037, 14.37], [9.012, 6.335, 23.668], [2.333, 6.817, 17.258], [0.263, 8.918, 22.568], [2.014, 5.081, 22.089], [4.422, 1.244, 20.06], [9.397, 8.988, 18.238], [6.849, 6.652, 12.56], [4.574, 10.576, 16.442], [9.435, 8.82, 15.642], [3.657, 8.93, 16.297], [4.996, 9.669, 18.156], [2.206, 2.806, 12.616], [2.488, 5.751, 14.518], [9.825, 8.787, 11.971], [5.418, 5.677, 13.683], [5.534, 1.616, 17.481], [2.542, 9.176, 13.902], [1.172, 4.383, 13.604], [5.349, 7.065, 18.435], [5.674, 4.482, 18.562], [1.218, 9.862, 15.1], [7.029, 5.648, 15.204], [8.007, 3.927, 14.713], [7.421, 10.458, 16.36], [5.072, 10.313, 14.574], [2.79, 5.241, 16.408], [1.875, 9.506, 18.348], [6.469, 6.142, 17.076], [10.253, 6.278, 19.661], [6.426, 5.19, 10.367]]}, "run_times": ["melt and quench of 2 cells with the learned potential PET-MAD, 64 runs (170 atoms): 2,126 to 9,686 s each on 4 vCPUs (AMD EPYC, Intel Xeon).", "r²SCAN relaxation, 126 runs (170 atoms): 477 to 2,727 s each on 16 vCPUs (AMD EPYC, Intel Xeon).", "HSE06 single point, 4 runs (170 atoms): 732 to 1,342 s each on 16 vCPUs (AMD EPYC, Intel Xeon)."]}